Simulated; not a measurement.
{"formula": "As", "space_group": "R-3m", "property": "relaxed structure and ground state", "method": {"name": "PBEsol", "program": "dft", "in_general": "The crystal is relaxed with density functional theory in a plane-wave PAW code, using PBEsol, a GGA functional, with spin. DFT starts from a learned potential's guess (PET-MAD or PET-OMat) where that lies near the starting structure, and from the starting structure too where the guess goes far. A few collinear magnetic orders are tried wherever a moment survives, and the relaxation keeps the starting symmetry unless such an order lowers it. All this is at 0 K, for perfectly ordered crystals, without zero-point energy, spin–orbit coupling, a Hubbard U or long-range dispersion forces."}, "notes": ["Formation energy: 0.000 eV per atom, from grey As (space group R-3m)."], "values": {"volume_Å3_per_atom": 20.91, "density_g_per_cm3": 5.95, "formation_energy_eV_per_atom": 0.0, "band_gap_eV": 0.0, "magnetic_order": "none"}, "structure": {"cell": {"a": 3.781, "c": 10.134}, "sites": [["As", "6c", 0, 0, 0.2299]], "relaxed_in": "PBEsol", "starting_structure": "a measured one from the Crystallography Open Database", "before_relaxation": {"space_group": "R-3m", "cell": {"a": 3.76, "c": 10.547}, "sites": [["As", "6c", 0, 0, 0.2271]]}}, "measured": ["Measured at 299 K: a = 3.760 Å and c = 10.547 Å (Schiferl and Barrett, Journal of Applied Crystallography, 1969; COD 9009652). The relaxed volume is 2.8% smaller. In the measured cell, the relaxed fractional coordinates put every atom within 0.03 Å of its measured place."], "notes_on_the_results": {"notes": ["Relaxed As: space group R-3m, 2 atoms in the primitive cell, 20.91 Å³ per atom, 5.95 g/cm³", "Neighbours: As has 6 As (3 at 2.53 and 3 at 3.03 Å).", "The strongest bonds, judged by their lengths, form layers, and the shortest contact between those is As–As at 3.03 Å.", "DFT ends in this structure both from the starting structure and from a learned potential's guess.", "Magnetism: no moments survive from a start with parallel spins.", "Band gap (PBEsol): none, as the valence and conduction bands overlap, by at least 0.58 eV. The density of states at the Fermi level, averaged over about 0.1 eV, is 0.08 per eV per atom."]}, "run_times": {"this_calculation": ["PBEsol single point, 2 runs (2 atoms, spin-polarised): 2 s (196 k-points) and 2 s (6×6×6 k-mesh) on 4 vCPUs (AMD EPYC).", "PBEsol relaxation, 5 runs (2 atoms): from 8 s (13×13×13 k-mesh, 5 steps) to 48 s (2,048 k-points, 18 steps) on 4 vCPUs, summing to 96 s.", "PBEsol single point with band energies, 4 runs (2 atoms, 11×11×11 k-mesh): from 1 s (bands at 60 k-points) to 11 s (bands at 1,851 k-points) on 4 vCPUs, summing to 18 s.", "Together these used 7.9 vCPU-minutes."]}}